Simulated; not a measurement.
{"formula": "Pb5SnSe6", "space_group": "C2/m", "property": "refractive index and optical absorption", "method": {"name": "r²SCAN+rVV10 by independent particles, moved to HSE06's gap, without excitons, local fields, phonons or spin–orbit coupling", "program": "dft", "known_error": "In our test on PbTe, whose gap spin–orbit coupling nearly closes, this method falsely made it a solar cell of 28% efficiency."}, "notes": ["If p, d or f levels of Pb form a band edge, spin–orbit coupling mixes them, which can brighten a weak or forbidden transition, though not one that parity forbids.", "Coordinates of k are in the reciprocal axes of the conventional cell.", "The remaining notes are on the crystal's structure and ground state.", "The ground state's two gaps alone don't show whether spin–orbit coupling has inverted the bands.", "Without spin–orbit coupling, the gap in r²SCAN+rVV10 of a compound of Pb, Bi or Po can be far wider than the real one, as it is in PbTe and Bi₂Te₃.", "With spin–orbit coupling a gap in r²SCAN+rVV10 is usually too narrow, unless the bands are inverted, so it needn't be nearer the real one than the gap without."], "caution": "Some of these results are doubtful; see the notes after them.", "structure": {"cell": {"a": 7.492, "b": 12.977, "c": 7.49, "beta": 109.47}, "sites": [["Pb", "2a", 0, 0, 0], ["Pb", "4g", 0, 0.3321, 0], ["Pb", "4h", 0, 0.1663, 0.5], ["Sn", "2d", 0, 0.5, 0.5], ["Se", "4i", 0.2545, 0, 0.7486], ["Se", "8j", 0.2464, 0.3357, 0.7467]], "relaxed_in": "r²SCAN+rVV10", "starting_structure": "a calculated one from the Alexandria database"}, "values": {"refractive_index_at_long_wavelengths": 4.37, "electronic_permittivity": 19.1, "refractive_index_at_589_nm": 5.4, "refractive_index_at_589_nm_by_polarisation": {"at 32° from c": 5.29, "along b": 5.43, "at 51° from a": 5.46}, "birefringence_at_long_wavelengths": 0.003, "birefringence_at_589_nm": 0.179, "abbe_number": null, "onset_of_direct_absorption_at_1_per_μm_eV": 0.64, "onset_above_band_gap_eV": 0.2, "onset_of_direct_absorption_at_10_per_μm_eV": 1.54, "direct_absorption_at_589_nm_per_μm": 31, "efficiency_of_an_ideal_solar_cell_0.5_μm_thick_by_direct_absorption_percent": 11.0}, "ground_state": {"method": "r²SCAN+rVV10", "program": "dft", "energy_above_hull_meV_per_atom": 10, "magnetic_order": "none"}, "notes_on_the_results": {"notes": ["Spin–orbit coupling takes much of HSE06's gap, so this spectrum, which lacks it, may be far from the real one.", "Every transition is moved up by 0.16 eV, which makes the least direct gap 0.45 eV, as in HSE06. That is also its band gap.", "The transition across r²SCAN+rVV10's least direct gap, at the zone-boundary point k = (0, 1, 0), is weak: its Kane energy 2|p|²/m is 0.84 eV, as a mean over polarisations. The first transition at that point whose mean Kane energy is 1 eV or more lies 1.16 eV higher.", "The polarisations' onsets lie close together: their spread, from where one reaches 1 per μm to where all do, is 0.01 eV.", "Up to 7 eV, the mean ε₂, smoothed by 0.1 eV, has a peak of 39 at 3.0 eV.", "Light of 589 nm lies above the direct gap, so the index there is the real part of a complex one, which we haven't tested and which can change fast with the wavelength. The mean index rises by 0.3712 from 656 to 486 nm, for an Abbe number of 11.9, which doesn't count, since the crystal absorbs at or near those wavelengths.", "Sunlight (AM1.5G) offers 66.8 mA/cm² above the band gap of 0.45 eV, of which a film 500 nm thick on a mirror, with no reflection at its front, absorbs 61.3. With only the radiative loss of a perfect absorber with that gap, a film's efficiency would be 11.0%.", "Spin–orbit coupling, which is left out, leaves little or no band gap, and may move the onsets too. A solar cell's efficiency could be far from this one.", "The onsets share the error of HSE06's gap. In our tests on 27 semiconductors to which it gave under 1 eV, HSE06 missed the measured gap by 0.2 eV on average."]}, "run_times": {"this_property": ["HSE06 single point with band energies, 2 runs (12 atoms, 60 k-points): 57 s (bands at 5 k-points) and 73 s (bands at 3 k-points) on 32 vCPUs (Intel Xeon).", "r²SCAN+rVV10 single point with independent-particle optics (12 atoms, 96 k-points, 24-point k-mesh for the optics, 151 bands, k·p interpolation between the k-points): 18 s on 16 vCPUs (AMD EPYC).", "r²SCAN+rVV10 single point with independent-particle optics (12 atoms, 96 k-points, 1 k-point for the optics, 16 empty bands): 24 s on 16 vCPUs (Intel Xeon).", "Together these used 81 vCPU-minutes."]}}